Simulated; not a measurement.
{"formula": "Sr2Pt3", "space_group": "Cmce", "property": "plasma frequency and Fermi velocity", "method": {"name": "r²SCAN", "program": "The DFT code and BoltzTraP2 26.3.1", "known_error": "In our tests on 28 metals, its plasma frequencies missed the measured ones by 13% in the median and were mostly too high, most of all in the magnets Fe and FeSn, at 1.7 and 2.6 times the measured."}, "notes": ["BoltzTraP2 interpolated the bands from 172 irreducible k-points. The sums over the Fermi surface are at 300 K, without spin–orbit coupling. The plasma frequency is Drude's, unscreened. All electrons are taken to have one mean free path λ, which isn't calculated. Correlations that make electrons heavier are left out."], "structure": {"cell": {"a": 5.48, "b": 10.117, "c": 8.363}, "sites": [["Sr", "8f", 0, 0.1566, 0.4067], ["Pt", "4a", 0, 0, 0], ["Pt", "8e", 0.25, 0.4074, 0.25]], "relaxed_in": "r²SCAN", "starting_structure": "a calculated one from the Open Quantum Materials Database"}, "values": {"plasma_frequency_eV": 3.22, "rms_fermi_velocity_1e5_m_per_s": 5.93, "resistivity_times_mean_free_path_1e-16_ohm_m2": 30.0, "lowest_plasma_frequency_eV": 2.15, "highest_plasma_frequency_eV": 4.07, "resistivity_times_mean_free_path_along_best_axis_1e-16_ohm_m2": 19.9, "resistivity_times_mean_free_path_along_worst_axis_1e-16_ohm_m2": 53.3}, "ground_state": {"method": "r²SCAN", "program": "dft", "energy_above_hull_meV_per_atom": 0, "magnetic_order": "none"}, "notes_on_the_results": {"notes": ["The plasma frequency is 4.07 eV along a, 3.14 along c and 2.15 along b, with a root mean square of 3.22. On their own k-mesh, these sums have 0.26 states per eV and atom at the Fermi level.", "The resistivity times λ is 19.9 × 10⁻¹⁶ Ω m² along a, 32.5 along c and 53.3 along b, with a harmonic mean of 30.0."]}, "run_times": {"this_property": ["r²SCAN single point with band energies, 3 runs (10 atoms, 192 k-points): from 10 s (bands at 75 k-points) to 19 s (bands at 320 k-points) on 16 vCPUs (AMD EPYC), summing to 47 s.", "BoltzTraP2, band interpolation and Boltzmann transport, 2 runs (10 atoms, 4 bands): 4 s (75 irreducible k-points) and 4 s (172 irreducible k-points) on 4 vCPUs (AMD EPYC).", "Together these used 13 vCPU-minutes."]}}